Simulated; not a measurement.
{"material": "amorphous As₂₇Se₇₃", "family": "selector and phase-change alloys", "design": {"base": "Se", "second": "As", "second_percent": 27, "third": null, "third_percent": 0, "fourth": null, "fourth_percent": 0}, "nominal_atomic_percent": {"As": 27.0, "Se": 73.0}, "method": "One cell of this glass, which learned potentials quenched from the melt and DFT then relaxed. One cell's values scatter about the glass's. The melts were cooled under a load, which was chosen to bring six trial glasses near their measured densities. So fast a quench leaves more disorder than a real glass has, and the composition may really crystallise or unmix. VASP then calculated the cells in r²SCAN+rVV10 at one k-point, without spin. A cell counts as relaxed if no force is over 0.15 eV/Å. A learned potential proposes how the ions follow a strain or a field, and directions in which it slides are pinned. That can leave one cell's modulus a fifth too high. The moduli are Voigt's averages, an upper bound. Neighbours are counted within 0.4 Å of the sum of their covalent radii but not across four-membered rings, and their means are over the atoms. The mean bond length averages each kind of bond's median. The formation energy is from the elements' crystals and molecules, whose runs had their own cutoff and k-meshes, with no correction. The electrons' responses are plain r²SCAN's. The spectrum is of independent electrons on a finer mesh, with the empty bands raised by HSE06's shift. Tauc's line is fitted where α is 100,000 to 400,000 per cm. The index is at 1550 nm, from that spectrum alone. The index leaves out the defects' absorption, below the Tauc gap or under 0.25 eV in r²SCAN. A nearly gapless cell's index can be a fifth from the others'.", "check_against_measurements": {"summary": "Against measurements on chalcogenide films and glasses, this method's mean error, and its root-mean-square error in a change, were: density 3% low and 4% (32 cases, and 1 with no value); Young's modulus 14% low and 20% (32 cases); index 7% high and 11% (18 cases); dielectric constant κ 4% high and 24% (8 cases, and 2 with no value); Tauc gap 22% low and 29% (27 cases). Over amorphous materials of all sorts, they were 1% high and 2% for 50 bond lengths, and 1% high and 13% for 53 coordination numbers. Between like materials the Tauc gap did no better than predicting no change. There were too few cases to judge dielectric constant κ. No formation energy or thermal conductivity was compared.", "properties": {"density": {"bar": "met", "least_change_taken_as_resolved": "10%"}, "Young's modulus": {"bar": "missed, with an error in a change of 20%, against a bar of 13% and 44% for predicting no change", "least_change_taken_as_resolved": "22%"}, "refractive index": {"bar": "missed, with an error in a change of 11%, against a bar of 3.5% and 22% for predicting no change", "least_change_taken_as_resolved": "13%"}, "mean bond length": {"bar": "missed, with an error in a change of 2.7% among films, against a bar of 2% and 22% for predicting no change", "least_change_taken_as_resolved": "4%"}, "mean coordination number": {"bar": "missed, with an error in a change of 13% (15% among films), against a bar of 10% and 69% for predicting no change", "least_change_taken_as_resolved": "17%"}}, "failed": {"Tauc gap, between like materials": "an error in a change of 29%, against a bar of 9% and 24% for predicting no change"}}, "atoms_in_the_cell": {"As": 26, "Se": 71}, "density_g_per_cm3": 4.272, "youngs_modulus_gpa": 9.473, "mean_coordination": 2.268, "mean_bond_length_angstrom": 2.405, "formation_energy_ev_per_atom": 0.008, "static_dielectric_constant": 9.296, "refractive_index": 2.736, "tauc_gap_ev": 1.492, "bulk_modulus_gpa": 11.591, "shear_modulus_gpa": 3.473, "electronic_dielectric_constant": 7.189, "hse06_gap_between_levels_at_gamma_ev": 1.796, "failures": [], "structure_from_the_learned_potential": {"cubic_cell_side_angstrom": 14.271, "positions_angstrom": {"As": [[13.738, 9.7, 10.353], [11.968, 8.225, 1.433], [5.684, 14.065, 12.67], [5.574, 9.494, 4.651], [5.153, 13.361, 8.842], [5.084, 8.673, 8.163], [2.52, 5.67, 12.331], [2.678, 10.882, 9.678], [9.534, 9.185, 12.898], [13.167, 12.32, 7.138], [13.26, 13.245, 13.663], [0.515, 9.36, 7.654], [5.897, 6.148, 5.294], [4.859, 0.675, 1.509], [6.956, 2.076, 7.742], [0.192, 3.4, 6.975], [11.795, 2.155, 4.63], [8.803, 4.525, 13.448], [11.191, 7.074, 10.209], [11.651, 5.235, 5.484], [10.982, 1.68, 13.025], [5.765, 5.129, 11.634], [9.725, 1.899, 9.603], [7.273, 7.499, 0.324], [2.684, 6.283, 7.283], [5.578, 11.55, 0.954]], "Se": [[6.492, 3.797, 13.527], [9.228, 0.71, 11.641], [9.178, 8.933, 5.962], [3.945, 12.95, 6.704], [4.736, 6.311, 8.567], [12.449, 10.544, 1.798], [6.958, 0.067, 0.469], [7.979, 3.588, 9.35], [8.393, 9.629, 0.7], [7.443, 4.39, 4.791], [9.928, 0.794, 4.022], [4.34, 9.446, 1.059], [1.527, 7.653, 8.971], [1.553, 8.898, 5.517], [11.129, 4.771, 11.025], [2.296, 4.047, 7.987], [13.742, 0.962, 2.383], [3.604, 9.704, 3.258], [9.031, 5.989, 1.082], [4.554, 3.241, 3.239], [4.531, 6.992, 12.59], [6.603, 7.665, 3.503], [7.202, 11.041, 3.767], [13.726, 14.253, 10.239], [1.095, 1.45, 5.703], [12.609, 10.934, 13.726], [1.304, 1.986, 3.423], [8.591, 7.174, 7.519], [11.007, 12.058, 6.037], [11.02, 13.009, 3.904], [3.721, 3.897, 11.232], [12.219, 11.631, 10.598], [10.125, 10.786, 9.903], [0.149, 3.366, 11.521], [6.526, 0.428, 4.654], [12.544, 6.482, 8.326], [7.426, 8.66, 8.872], [9.645, 7.839, 4.008], [0.093, 10.453, 4.496], [7.822, 7.582, 12.209], [7.337, 12.71, 5.44], [12.865, 7.963, 11.754], [12.82, 3.729, 9.752], [0.442, 12.64, 5.292], [11.118, 4.102, 3.399], [1.202, 1.54, 10.468], [3.245, 13.153, 10.296], [0.32, 13.229, 1.41], [9.697, 2.731, 0.496], [12.437, 8.614, 7.324], [3.858, 5.284, 4.333], [13.374, 5.696, 13.961], [4.743, 9.772, 10.286], [4.206, 0.621, 5.531], [12.75, 0.238, 8.081], [13.558, 3.763, 0.947], [1.489, 3.03, 0.254], [14.215, 7.492, 0.985], [6.684, 3.99, 2.594], [12.075, 7.779, 3.801], [8.54, 0.313, 8.208], [14.135, 5.119, 5.372], [4.846, 11.819, 12.976], [3.98, 12.853, 2.236], [3.819, 1.015, 13.613], [8.761, 11.147, 11.764], [2.785, 4.95, 0.364], [1.305, 10.544, 11.674], [5.048, 1.43, 9.135], [11.187, 14.095, 0.267], [11.043, 3.209, 6.696]]}}, "structure_relaxed_by_dft": {"cubic_cell_side_angstrom": 14.321, "positions_angstrom": {"As": [[13.764, 9.801, 10.396], [12.03, 8.199, 1.423], [5.699, 13.968, 12.533], [5.684, 9.565, 4.688], [5.257, 13.339, 8.843], [5.13, 8.683, 8.165], [2.468, 5.582, 12.243], [2.714, 10.956, 9.662], [9.604, 9.327, 12.957], [13.274, 12.468, 7.292], [13.291, 13.322, 13.825], [0.526, 9.399, 7.705], [5.889, 6.183, 5.263], [4.819, 0.725, 1.27], [6.975, 2.175, 7.697], [0.165, 3.468, 6.944], [11.786, 2.222, 4.801], [8.849, 4.486, 13.539], [11.271, 7.141, 10.269], [11.645, 5.332, 5.479], [10.943, 1.625, 13.107], [5.782, 5.304, 11.732], [9.689, 2.013, 9.707], [7.373, 7.497, 0.28], [2.67, 6.35, 7.373], [5.633, 11.635, 0.968]], "Se": [[6.518, 3.818, 13.501], [9.181, 0.725, 11.686], [9.156, 8.932, 5.982], [4.061, 12.766, 6.698], [4.749, 6.33, 8.618], [12.723, 10.47, 1.795], [6.941, 0.108, 0.252], [7.907, 3.65, 9.405], [8.46, 9.635, 0.739], [7.454, 4.476, 4.705], [10.002, 0.76, 4.173], [4.386, 9.537, 1.177], [1.526, 7.706, 9.06], [1.635, 9.012, 5.585], [11.214, 4.821, 11.071], [2.201, 4.133, 8.104], [13.665, 0.983, 2.49], [3.668, 9.862, 3.373], [9.042, 5.928, 1.145], [4.539, 3.237, 3.27], [4.392, 6.959, 12.838], [6.507, 7.693, 3.446], [7.28, 11.117, 3.742], [13.851, 0.044, 10.258], [1.245, 1.608, 5.662], [12.768, 10.97, 13.772], [1.246, 2.082, 3.38], [8.619, 7.175, 7.572], [11.126, 12.067, 6.196], [11.163, 13.042, 4.079], [3.864, 3.932, 11.172], [12.226, 11.723, 10.649], [10.149, 10.863, 9.961], [0.204, 3.34, 11.617], [6.629, 0.34, 4.852], [12.587, 6.528, 8.357], [7.455, 8.647, 8.924], [9.585, 7.85, 4.007], [0.1, 10.55, 4.631], [8.072, 7.528, 12.254], [7.458, 12.651, 5.546], [12.957, 8.055, 11.833], [12.926, 3.79, 9.846], [0.469, 12.732, 5.401], [11.134, 4.108, 3.446], [1.261, 1.642, 10.375], [3.331, 13.203, 10.298], [0.174, 13.265, 1.616], [9.68, 2.664, 0.552], [12.516, 8.622, 7.282], [3.843, 5.269, 4.334], [13.317, 5.589, 13.938], [4.756, 9.787, 10.279], [4.244, 0.389, 5.544], [12.79, 0.36, 8.17], [13.466, 3.612, 0.811], [1.381, 2.835, 0.172], [14.215, 7.287, 1.016], [6.607, 4.055, 2.527], [12.029, 7.864, 3.82], [8.64, 0.492, 8.133], [14.165, 5.207, 5.394], [5.047, 11.667, 12.966], [4.005, 12.985, 2.148], [3.75, 0.784, 13.414], [8.725, 11.225, 11.798], [2.675, 4.769, 0.2], [1.302, 10.713, 11.653], [5.016, 1.364, 8.948], [11.141, 14.078, 0.286], [10.975, 3.396, 6.791]]}}, "run_times": ["melt and quench on a learned NEP in LAMMPS, and an anneal on PET-MAD-S 1.6, 6 runs (97 to 103 atoms): 1,077 to 1,174 s each on 4 vCPUs (AMD EPYC).", "r²SCAN+rVV10 relaxation in VASP, 6 runs (97 to 103 atoms): 555 to 2,045 s each on 16 vCPUs (AMD EPYC).", "r²SCAN response to a field in VASP, 2 runs (97 atoms): 2,065 to 2,192 s each on 16 vCPUs (AMD EPYC).", "r²SCAN+rVV10 force constants in VASP, 2 runs (97 atoms): 544 to 686 s each on 16 vCPUs (AMD EPYC).", "r²SCAN+rVV10 elastic constants in VASP, 6 runs (97 to 103 atoms): 584 to 1,837 s each on 16 vCPUs (AMD EPYC, Intel Xeon).", "HSE06 levels in VASP, 4 runs (97 to 103 atoms): 159 to 267 s each on 16 vCPUs (AMD EPYC).", "r²SCAN optical spectrum in VASP, 4 runs (97 to 103 atoms): 513 to 1,028 s each on 16 vCPUs (AMD EPYC).", "r²SCAN response to a field in VASP, with no result, 2 runs: 96 to 119 s each on 16 vCPUs (AMD EPYC)."]}